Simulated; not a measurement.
{"formula": "Na2CuAsS4", "space_group": "I-4", "property": "Bader charges", "method": {"name": "r²SCAN, with Bader's analysis of the density", "program": "our DFT code", "known_error": "In our tests on over 100 crystals, our DFT code's and VASP's mean charges of an element differed by 0.01 e in the median, and by about 0.3 e at most, in perchlorates, where our DFT code's match a calculation with all the electrons."}, "notes": ["A Bader charge is not an oxidation state: in a salt it's usually smaller, and in an alloy it also counts how the atoms share the space.", "Our own script averages the atoms' charges, and gives any maximum of the density on a bond between two like atoms of a non-metal or metalloid to those atoms.", "The remaining notes are on the crystal's structure and ground state.", "r²SCAN puts Cu's and Ag's filled d levels too high, so such a compound's gap is typically 0.6 to 1.1 eV too narrow, and can close."], "values": {"mean_charges_e": {"Na": 0.87, "Cu": 0.56, "As": 1.13, "S": -0.86}, "mean_basin_volumes_Å3": {"Na": 10.5, "Cu": 14.3, "As": 14.8, "S": 31.8}}, "structure": {"cell": {"a": 6.449, "c": 8.512}, "sites": [["Na", "2a", 0, 0, 0], ["Na", "2c", 0, 0.5, 0.25], ["Cu", "2b", 0, 0, 0.5], ["As", "2d", 0, 0.5, 0.75], ["S", "8g", 0.1729, 0.271, 0.6103]], "relaxed_in": "r²SCAN", "starting_structure": "a calculated one from the Alexandria database"}, "ground_state": {"method": "r²SCAN", "program": "our DFT code", "energy_above_hull_meV_per_atom": 28, "magnetic_order": "none"}, "run_times": {"this_property": ["Our DFT code, r²SCAN single point with Bader charges (8 atoms, 192 k-points): 22 s on 4 vCPUs (Intel Xeon)."]}}